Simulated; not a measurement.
{"property": "capture of carriers at a defect's level", "host": "zinc-blende InP", "formula": "InP", "space_group": "F-43m", "defect": "Si on a site of P", "symbol": "Si_P", "level": "(0/-1)", "series": ["Capture at the levels of Si_P in zinc-blende InP", "Capture at the (0/-1) level of Si_P in zinc-blende InP, alone and with a neighbouring defect", "Capture at the (0/-1) level of defects on a site of P in zinc-blende InP", "Capture at the (0/-1) level of Si on an anion's site, in several hosts"], "method": "Every value is calculated by DFT, and not measured, in our plane-wave PAW DFT code. Each is under its method's name: the screened hybrid HSE06; DD-r²SCAN, which is r²SCAN with a share of 1/ε∞ = 0.103 of unscreened exact exchange; the middle-range hybrid HISS; or plain r²SCAN, whose gap is too narrow. The cell has 216 sites, on r²SCAN's lattice, with one mean-value k-point and smooth cutoffs centred on 300 eV (HSE06 and HISS) and 360 eV (DD-r²SCAN and r²SCAN). Each charge's start came from a search of many sites, shapes and spins in r²SCAN and HSE06. HSE06 relaxed those starts. To find two states that a downhill path joins, one charge's structure is then given the other charge and relaxed. Each method relaxed both states at those spins, and followed each along the line through the minima, with closed shells kept unpolarised. Lower electronic states were searched for at both minima's structures, and not at the other points. The points take a looser SCF tolerance than the default, which moved a test's energy by under 0.2 meV. Where the carrier leaves its orbital on the defect, the difference of the two curves is extended as a straight line. Levels have Kumagai and Oba's correction (Phys. Rev. B 89, 195205), and count from that method's own band edges. The ions beyond the cell are added, as a second vibration that a point charge displaces, to the relaxation energies, Huang–Rhys factors, light, barriers and cross-sections. Cross-sections follow Alkauskas, Yan and Van de Walle (Phys. Rev. B 90, 075202), on each method's anharmonic curves. All take HSE06's electron–phonon coupling with the bands within 26 meV of the edge, uncorrected for the cell's charge, and a point charge's Sommerfeld factor at HSE06's harmonic mean mass. That analysis is by our own code. There is no spin–orbit coupling, dispersion term, vibrational entropy or narrowing of the gap by vibrations.", "lab_check": {"result": "This kind missed most of the marks that were set before it was compared with measurements. Only its levels passed. The figures are HSE06's, mostly for Si, Ge and GaN, and no gate oxide or silicon nitride was checked.", "levels": "Passed in HSE06 and DD-r²SCAN, and missed in the other two. 55 of 57 were found, and missed by 0.13 eV on average (10% of the gap), and by up to 0.67. DD-r²SCAN's missed by 0.13, HISS's by 0.18 and r²SCAN's by 0.28. Differences within a host missed by 0.14 eV, which is 90% of their mean size, though those over 0.2 eV had the right sign in 93% of pairs. The only three in oxides (Ga₂O₃ and ZnO) were all about 0.4 eV too shallow (34 to 71% of their depth). HSE06's gaps of GaN and AlN are 8% too narrow, and the other hybrids' 5 to 16% too wide. Oxides' gaps may be further off.", "relaxation_energies": "Missed. 20 were too large by 0.17 eV on average (53% of the measured mean), as an offset and not a factor, and the other hybrids' were larger still. In GaN about 0.07 eV of that comes from how the measured ones are defined. Changes within a host were good to 28%, and those over 0.1 eV had the right sign in 96% of pairs. Ten phonon energies were 37% too low, largely as they leave out the ions beyond the cell.", "light": "Missed. All 16 energies were too low, by 0.45 eV on average (17%; DD-r²SCAN's missed by 12% and HISS's by 11%) and by up to 1.3 in ZnO, though changes over 0.2 eV within a host all had the right sign. Ten widths in GaN were within 11% on average, but their order was unreliable.", "cross_sections": "Missed badly. 30 of 44 got a value. The 16 that release under three times their relaxation energy were off by a median factor of 10, and by up to 10⁵. The other 14 were off by a median factor of about 6,000, and by up to 10¹⁰ or more, nearly all too low, as were all 7 at attractive centres.", "barriers": "Missed. The cross-sections' own had a value for only 11, which missed by 0.02 eV on average, or as much as their size. Of the 16 classical barriers on the curves, 8 were under 0.1 eV, and the rest were 0.12 to 2.3 eV. So a high barrier or a small cross-section here doesn't show that the real capture is slow."}, "known_error": "A random sample, of 69 levels of 25 defects, was repeated in HSE06 in a cell about twice as large, at one k-point. In gaps over 2 eV the levels moved by 0.3% of the gap on average, the relaxation energies by 1.5% of their mean and the barriers by 5% of theirs. In narrower gaps those were 1.3%, 7% and 27%, the last mostly in a few cases. Cross-sections typically moved under twofold, but at worst by over 10⁵ (in Ge). By the later, fuller set of those repeats, about one in nine distances between the minima, and one in seven Huang–Rhys factors, moved by 10% or more. Searching 26 crossings in all coordinates changed their barriers by about 20% of their mean, and lowered 5 by over 0.1 eV. In a small cell, VASP's HSE06 repeated 172 sums of the two relaxation energies to 0.3% of their mean in the wider gaps, and to 0.5% in the narrower. In one more it ended in another electronic state, and was 55% higher. A barrier that rests on an extended curve is rough. Searching 47 defects again, with three times the random moves, found a state that was over 0.1 eV lower at 5 of their 154 stable charges (3%), all in oxides.", "definitions": "Q is the mass-weighted distance along the straight line from the higher charge's minimum (x = 0) to the lower's (x = 1). A charge's relaxation energy is its energy at the other's structure above its own minimum. Its phonon energy is from the cell's curvature along Q about that minimum, and its Huang–Rhys factor counts the phonons in its relaxation. A barrier on the curves is the least classical energy at which the two states meet, with the carrier at its band's edge. Tunnelling or a crossing off the line can make a real activation energy far lower, and a repulsive centre's field adds to it. Marcus's is (released − λ)²/4λ, for the mean relaxation energy λ, where the two are within twofold. A capture is inverted if it releases more than the final charge's relaxation energy. Light's energies are vertical ones, between the level and that band's edge. They're given where they lie in the gap and both charges keep the carrier on the defect, and don't show that it glows. A width is at half height, for a Gaussian. It takes one vibration along the line for all those in the cell, and so is narrower than they would give wherever soft and stiff ones both take part. A cross-section is for direct capture by many phonons alone, into one final structure, and is the coefficient over √(3kT/m), with the density-of-states mass. It leaves out capture through excited or hydrogen-like states, other vibrations, Auger capture and light, so a real one can be far larger. The carrier is taken to be in its band, though many oxides trap holes by themselves. A host's atom between the sites, with an empty site beside it, has sometimes just swung aside by about 1 Å, with its bonds whole. A small v is a vacancy.", "notes_with_values_in_HSE06_unless_they_name_another_method": ["Some of these results are doubtful; see the notes after them."], "band_gap_eV": {"HSE06": 1.35, "DD-r²SCAN": 1.48, "HISS": 1.73, "r²SCAN": 1.03}, "level_above_valence_band_eV": {"HSE06": 0.19, "DD-r²SCAN": 0.24, "HISS": 0.29, "r²SCAN": 0.11}, "distance_between_the_minima_u½Å": {"HSE06": 1.97, "DD-r²SCAN": 1.75, "HISS": 2.43, "r²SCAN": 1.08}, "longest_move_of_an_atom_Å": {"HSE06": 0.09, "DD-r²SCAN": 0.07, "HISS": 0.13, "r²SCAN": 0.04}, "part_of_each_relaxation_energy_from_ions_beyond_the_cell_eV": 0.03, "states": [{"charge": 0, "net_spin_μB": 1, "structure_in_HSE06": "One Si lies on a 4-fold site of P, with 4 In at 2.55 to 2.66 Å.", "relaxation_is_a_rough_one_from_an_extended_curve_in": "HSE06, DD-r²SCAN and HISS", "relaxation_energy_eV": {"HSE06": 0.11, "DD-r²SCAN": 0.09, "HISS": 0.18, "r²SCAN": 0.05}, "phonon_energy_meV": {"HSE06": 13, "DD-r²SCAN": 12, "HISS": 15, "r²SCAN": 12}, "Huang_Rhys_factor": {"HSE06": 7.4, "DD-r²SCAN": 5.9, "HISS": 11.0, "r²SCAN": 2.4}}, {"charge": -1, "net_spin_μB": 0, "structure_in_HSE06": "One Si lies on a 4-fold site of P, with 4 In at 2.54 Å.", "relaxation_energy_eV": {"HSE06": 0.17, "DD-r²SCAN": 0.13, "HISS": 0.3, "r²SCAN": 0.06}, "phonon_energy_meV": {"HSE06": 18, "DD-r²SCAN": 17, "HISS": 21, "r²SCAN": 16}, "Huang_Rhys_factor": {"HSE06": 8.4, "DD-r²SCAN": 6.7, "HISS": 14.0, "r²SCAN": 2.8}}], "electron_capture": {"reaction": "Si_P(0) + e⁻ → Si_P(-1)", "centre": "neutral", "energy_released_eV": {"HSE06": 1.16, "DD-r²SCAN": 1.24, "HISS": 1.44, "r²SCAN": 0.92}, "barrier_rests_on_an_extended_curve_in": "DD-r²SCAN and r²SCAN", "barrier_on_the_curves_eV": {"HSE06": 0.68, "DD-r²SCAN": 0.91, "HISS": 0.66, "r²SCAN": "1.0 to 2.3, by where the extension begins"}, "Marcus's_barrier_eV": {"HSE06": 1.86, "DD-r²SCAN": "over 2.5", "HISS": 1.52, "r²SCAN": "over 2.5"}, "emitted_light_eV": {"HSE06": 0.99, "DD-r²SCAN": 1.11, "HISS": 1.14, "r²SCAN": 0.86}, "its_width_at_0_K_eV": {"HSE06": 0.15, "DD-r²SCAN": 0.14, "HISS": 0.2, "r²SCAN": 0.1}, "absorbed_light_that_frees_the_carrier_eV": {"r²SCAN": 0.97}, "doubts_on_the_cross_section": "In HSE06 the capture releases over three times its relaxation energy, where one vibration gives far too little, and other routes usually take over. The coupling along the line is very weak, as it is where symmetry forbids it, so other vibrations, or a band just past the edge, may carry the capture.", "direct_multiphonon_cross_section_at_300_K_cm²": {"HSE06": "under 1e-24", "DD-r²SCAN": "under 1e-24", "HISS": "under 1e-24"}, "in_HSE06": {"coupling_eV_per_u½Å": 0.0003, "coupling_taken_at": "Si_P(0)", "Sommerfeld_factor_at_300_K": 1.0}}, "hole_capture": {"reaction": "Si_P(-1) + h⁺ → Si_P(0)", "centre": "attractive", "energy_released_eV": {"HSE06": 0.19, "DD-r²SCAN": 0.24, "HISS": 0.29, "r²SCAN": 0.11}, "barrier_rests_on_an_extended_curve_in": "HSE06, DD-r²SCAN, HISS and r²SCAN", "barrier_on_the_curves_eV": {"HSE06": 0.02, "DD-r²SCAN": 0.07, "HISS": 0.02, "r²SCAN": 0.02}, "Marcus's_barrier_eV": {"HSE06": 0.01, "DD-r²SCAN": 0.04, "HISS": 0.0, "r²SCAN": 0.01}, "emitted_light_eV": {"r²SCAN": 0.06}, "absorbed_light_that_frees_the_carrier_eV": {"HSE06": 0.36, "DD-r²SCAN": 0.37, "HISS": 0.59, "r²SCAN": 0.17}, "doubts_on_the_cross_section": "A value over 6.2e-14 cm² passes what s-wave scattering allows at 300 K, so it only shows that the capture is very fast.", "direct_multiphonon_cross_section_at_300_K_cm²": {"HSE06": 6.5e-13, "DD-r²SCAN": 1.5e-13, "HISS": 6.3e-13, "r²SCAN": 3.1e-13}, "its_range_among_the_hybrids_in_decades": 0.6, "in_HSE06": {"coupling_eV_per_u½Å": 0.042, "coupling_taken_at": "Si_P(0)", "Sommerfeld_factor_at_300_K": 5.4, "coefficient_at_300_K_cm³_per_s": 9.2e-06, "cross_section_cm²": {"150 K": 1.1e-12, "450 K": 4.5e-13}, "its_activation_energy_near_300_K_eV": -0.02}}, "agreement_between_methods": {"the_level_lies": {"in the gap's lower half": "HSE06, DD-r²SCAN, HISS and r²SCAN"}, "the_lower_barrier_on_the_curves_is": {"the hole's": "HSE06, DD-r²SCAN and HISS"}, "the_electron's_capture_is": {"inverted": "HSE06, DD-r²SCAN, HISS and r²SCAN"}, "the_hole's_capture_is": {"inverted": "HSE06, DD-r²SCAN, HISS and r²SCAN"}, "range_of_λ_among_the_hybrids_as_percent_of_its_mean": 79}, "atoms_in_HSE06": {"orbital_that_takes_the_carrier": "By Löwdin's projections at x = 0.5 and one k-point, which can make like atoms differ, it has 18% on Si1 (mostly p) and 8% on In4 (mostly p), and 19% on the half of the atoms that is furthest from the defect.", "bonds_and_near_distances_that_change_most_Å_from_0_to_-1": ["In4–Si1 2.664 → 2.536", "P3–In4 2.542 → 2.576", "In5–P1 2.572 → 2.539", "In6–P2 2.571 → 2.539", "In3–Si1 2.565 → 2.536", "In2–Si1 2.562 → 2.536"], "columns": "atom | place at x = 0, in Å from the defect's middle | move to x = 1, in Å | moments at x = 0 and 1, in μB | Bader charges likewise", "nearest_atoms": ["Si1 | 0.00 0.00 0.00 | 0.02 0.03 -0.03 | 0.23 0.00 | -0.46 -0.47", "In1 | 1.52 -1.45 1.45 | -0.03 0.02 -0.02 | 0.01 0.00 | 0.81 0.79", "In2 | -1.43 1.56 1.44 | -0.01 -0.07 -0.01 | 0.03 0.00 | 0.81 0.80", "In3 | -1.43 -1.44 -1.57 | -0.01 0.00 0.07 | 0.03 0.00 | 0.81 0.80", "In4 | 1.50 1.55 -1.56 | -0.02 -0.06 0.06 | 0.11 0.00 | 0.83 0.80", "P1 | 2.96 2.98 -0.02 | 0.02 0.02 -0.03 | 0.05 0.00 | -0.97 -0.99", "P2 | 2.97 0.01 -2.98 | 0.02 0.03 -0.02 | 0.05 0.00 | -0.97 -0.99", "P3 | 0.00 3.00 -3.00 | 0.04 0.00 0.00 | 0.03 0.00 | -0.97 -0.99", "In5 | 4.45 4.46 -1.51 | 0.01 0.01 0.00 | 0.01 0.00 | 0.98 0.98", "In6 | 4.45 1.50 -4.46 | 0.01 0.00 -0.01 | 0.01 0.00 | 0.98 0.98"]}, "curves_in_HSE06": {"columns": "x | Q in u½Å | the cell's energy in eV above its own minimum, of Si_P(0) | of Si_P(-1). Brackets mark a point that the curve leaves out, as one charge's electrons are changing their state there or before it, and a dash one that wasn't obtained.", "points": ["-5.62 | -11.06 | 2.582 | (4.500)", "-4.10 | -8.06 | 1.391 | 2.890", "-2.71 | -5.33 | 0.605 | 1.641", "-1.42 | -2.80 | 0.163 | 0.752", "0.00 | 0.00 | 0.000 | 0.139", "0.25 | 0.49 | 0.004 | 0.079", "0.50 | 0.98 | 0.017 | 0.036", "0.75 | 1.48 | (0.037) | 0.009", "1.00 | 1.97 | (0.065) | 0.000", "1.98 | 3.91 | (0.254) | 0.153", "2.93 | 5.76 | – | 0.626", "3.81 | 7.50 | – | 1.429", "4.68 | 9.22 | – | 2.635"]}, "host_crystal": {"primitive_cell_Å": ["2.9534 -2.9534 0.0000", "-2.9534 0.0000 -2.9533", "2.9534 2.9534 0.0000"], "supercell_matrix": [[-3, -6, -3], [-3, 0, 3], [-3, 0, -3]], "nearest_image_Å": 17.7, "means_over_directions_in_r²SCAN": {"optical_permittivity": 9.74, "static_permittivity": 12.7, "mean_longitudinal_optical_phonon_meV": 42}, "masses_of_one_band_and_valley_in_HSE06": {"electron": {"density_of_states": 0.081, "harmonic_mean": 0.081}, "hole": {"density_of_states": 0.68, "harmonic_mean": 0.17}}}, "notes_on_the_results": {"notes_with_values_in_HSE06_unless_they_name_another_method": ["In r²SCAN the carrier's orbital reaches across much of the cell, so its values may depend on the cell's size.", "In this host bonds that should be equal can come out slightly unequal. "]}, "run_times": ["HSE06 relaxation and search for lower electronic states in our DFT code, 3 runs (216 atoms): 29 to 40 s each on one H100.", "HSE06 in our DFT code: both charges' relaxations, the points of both curves, and the searches for lower electronic states (216 atoms): 275 s on one H100.", "HSE06 relaxation of the perfect supercell, and band edges in the primitive cell, in our DFT code (216 atoms): 16 s on one H200.", "HSE06 electron–phonon couplings with the band edges in our DFT code (216 atoms): 225 s on one H100.", "DD-r²SCAN in our DFT code: both charges' relaxations, the points of both curves, and the searches for lower electronic states (216 atoms): 367 s on one H100.", "DD-r²SCAN relaxation of the perfect supercell, and band edges in the primitive cell, in our DFT code (216 atoms): 21 s on one H200.", "HISS in our DFT code: both charges' relaxations, the points of both curves, and the searches for lower electronic states (216 atoms): 353 s on one H100.", "HISS relaxation of the perfect supercell, and band edges in the primitive cell, in our DFT code (216 atoms): 27 s on one H200.", "r²SCAN in our DFT code: both charges' relaxations, the points of both curves, and the searches for lower electronic states (216 atoms): 1,827 s on 32 vCPUs (AMD EPYC 9755).", "r²SCAN relaxation of the perfect supercell, and band edges in the primitive cell, in our DFT code (216 atoms): 27 s on 32 vCPUs (AMD EPYC)."]}